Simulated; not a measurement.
{"formula": "TlAg(CO3)2", "space_group": "R-3", "property": "relaxed structure and formation energy", "method": {"name": "r²SCAN", "program": "our DFT code", "known_error": "On oxides and halides in our tests, it missed measured formation enthalpies by 0.07 eV per atom and volumes by 1% on average. Its competing phases and elements may have used any of our builds. Put on one zero, their energies agreed within 0.13 meV per atom in nine of ten, but about one magnetic run in fifty ended in another state."}, "notes": ["A learned potential took the relaxation's first steps, and DFT finished it. No distortion of lower symmetry was looked for, except any that an order of spins or orbitals brings, so the crystal may be unstable against one.", "The values with spin–orbit coupling rest on a further run, with no atom moved. All the others leave it out. In our tests on six compounds, our DFT code and VASP differed by 0.01 eV per atom on average in the coupling's effect on the formation energy.", "The hull is built from a list of measured and predicted phases of these elements, in the same method. Most of those were relaxed by a learned potential and then loosely by DFT, which in a few left the potential's cell as it was.", "In our tests the cohesive energies of 22 transition metals missed by 0.4 eV per atom on average, and a compound carries its elements' errors in proportion.", "Without spin–orbit coupling, which lowers free atoms of Tl, Pb, Bi and Po, the cohesive energy is too high.", "Our list of phases has no other structure of this formula, so none was compared.", "r²SCAN puts Cu's and Ag's filled d levels too high, so such a compound's gap is typically 0.8 to 1.5 eV too narrow, and can close."], "structure": {"cell": {"a": 4.984, "c": 17.207}, "sites": [["Tl", "3a", 0, 0, 0], ["Ag", "3b", 0, 0, 0.5], ["C", "6c", 0, 0, 0.2593], ["O", "18f", 0.0011, 0.2586, 0.7416]], "relaxed_in": "r²SCAN", "before_relaxation": {"source": "a calculated one from the Alexandria database", "space_group": "R-3", "cell": {"a": 5.071, "c": 17.527}, "sites": [["Tl", "3a", 0, 0, 0], ["Ag", "3b", 0, 0, 0.5], ["C", "6c", 0, 0, 0.2592], ["O", "18f", 0.0007, 0.2566, 0.7418]]}}, "values": {"formation_energy_eV_per_atom": -1.095, "energy_above_hull_meV_per_atom": 0, "cohesive_energy_eV_per_atom": 4.82, "band_gap_eV": 1.13, "gap_is_direct": false, "least_direct_gap_eV": 1.16, "density_g_per_cm3": 5.82, "volume_Å3_per_atom": 12.34, "magnetic_order": "none", "formation_energy_with_spin_orbit_eV_per_atom": -1.082, "band_gap_with_spin_orbit_eV": 1.1, "least_direct_gap_with_spin_orbit_eV": 1.12, "dimensions_of_bonding": 3, "is_polar": false, "nearest_neighbours_Å": {"C–O": 1.29, "Tl–O": 2.27, "Ag–O": 2.45}, "neighbours": {"Tl": "6 O at 2.27 Å [TlO₆ octahedron]", "Ag": "6 O at 2.45 Å [AgO₆ octahedron, angles 83 to 97°]", "C": "3 O at 1.29 Å", "O": "1 C at 1.29 Å, 1 Tl at 2.27 Å and 1 Ag at 2.45 Å"}, "lowest_mixture_of_other_formulas": [{"formula": "TlCO3", "space_group": "R-3", "share_of_atoms": 0.5, "formation_energy_eV_per_atom": -1.217, "structure_is_by_analogy": true}, {"formula": "Ag2CO3", "space_group": "P2_1/m", "share_of_atoms": 0.3, "formation_energy_eV_per_atom": -0.85, "structure_is_from": "the Materials Project"}, {"formula": "CO2", "space_group": "Pa-3", "share_of_atoms": 0.15, "formation_energy_eV_per_atom": -1.365, "structure_is_from": "the Materials Project"}, {"formula": "O2", "space_group": "C2/m", "share_of_atoms": 0.05, "formation_energy_eV_per_atom": -0.028, "structure_is_from": "the Materials Project"}], "energy_above_that_mixture_meV_per_atom": -26}, "notes_on_the_results": {"notes": ["Through its 6 O, Tl shares corners with 6 Ag and 6 C. Through its 6 O, Ag shares corners with 6 Tl and 6 C. Through its 3 O, C shares corners with 3 Tl and 3 Ag.", "The formation energy is relative to hcp Tl, fcc Ag, graphite and O₂ molecules.", "The relaxed crystal is itself among the listed phases, one from Alexandria.", "No moments survive from a start with parallel spins.", "The band gap is indirect, from the zone-boundary point k = (0, 0.5, 1) to Γ. The least direct gap lies at Γ. Here k is in the reciprocal axes of the conventional cell."]}, "run_times": {"relaxation_and_ground_state": ["The learned potential PET-MAD, first guess at the structure, which DFT may not use (10 atoms): 12 s on 4 vCPUs (Intel Xeon).", "Our DFT code, r²SCAN single point, 3 runs (10 atoms): from 5 s (4×4×4 k-mesh) to 9 s (320 k-points) on 4 vCPUs (AMD EPYC), summing to 22 s.", "Our DFT code, r²SCAN relaxation (10 atoms, 81 k-points, 6 steps): 13 s on 4 vCPUs (AMD EPYC).", "Our DFT code, r²SCAN single point with band energies, 2 runs (10 atoms, 81 k-points): 5 s (bands at 10 k-points) and 11 s (bands at 98 k-points) on 4 vCPUs (AMD EPYC).", "Our DFT code, r²SCAN+SOC single point with band energies (10 atoms, 4×4×4 k-mesh, bands at 9 k-points): 10 s on 4 vCPUs (AMD EPYC).", "Together these used 4.9 vCPU-minutes."]}}